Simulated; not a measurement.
{"formula": "Ce2Rh2Ga", "space_group": "C2/c", "property": "orbital make-up of the electronic states", "method": {"name": "r²SCAN, with Löwdin's projections of the states", "program": "our DFT code", "known_error": "In our tests on 61 crystals, our DFT code and VASP agreed within 0.05 eV on a centre and 1 point on a share nine times in ten, but another choice of orbitals often changes a share by 10 to 60% of itself, and typically moves a centre by 0.1 eV, or by 0.3 for an early metal's d and 0.7 for a metal's p."}, "notes": ["Our DFT code projects the states on free atoms' orbitals, made orthogonal by Löwdin's method, and our own script averages over energy, so counts and shares are approximate.", "A shell's centre is the mean energy of the middle 80% of its filled states, over all its element's atoms, and its marks are the means around their 10% and 90% points. Its count includes its share of the bonds, so a formally empty shell has one too.", "Energies are from the Fermi level, and states are counted down to −12 eV, or −17 for Ce 5d, Ga 4s and Ga 4p. A shell may have gaps between its marks, so its centre is a mean and needn't be a level. Weight in a distant band can pull a mark far out, and the centre too.", "Densities of states are of both spins, and are converged to about 5%, except beside narrow peaks and in dips. Those at the Fermi level are averaged over about 0.1 eV, so beside a steep edge they take in its tail.", "The rest of the states lies in shells that aren't named, such as most elements' outer s, or in no orbital, as between the atoms. Most metals' empty p shells aren't projected on, so their neighbours' counts and shares take in part of that weight.", "The d shell of Ce is wide enough to take in part of the neighbours' states, so its weight in the filled states and at the Fermi level can be too high.", "These states are calculated without spin–orbit coupling, which would split Ce 4f.", "The remaining notes are on the crystal's structure and ground state.", "r²SCAN leaves the 4f electron of trivalent Ce at the Fermi level, which can make an insulator a metal. A partly filled 4f shell has several states in r²SCAN, and a calculation can end in one that is up to 0.1 eV per atom above the lowest.", "r²SCAN can give a metal moments that are too large, or that the real one lacks, and can choose the wrong order."], "caution": "The crystal's structure or ground state is in some doubt; see the notes after the results.", "values": {"filled_shells": {"Ce 5d": {"electrons_per_atom": 2.2, "centre_eV": -2.47, "lower_mark_eV": -5.0, "upper_mark_eV": -0.4}, "Ce 4f": {"electrons_per_atom": 1.1, "centre_eV": -0.67, "lower_mark_eV": -2.7, "upper_mark_eV": -0.1}, "Rh 4d": {"electrons_per_atom": 8.3, "centre_eV": -2.72, "lower_mark_eV": -3.9, "upper_mark_eV": -1.5}, "Ga 4s": {"electrons_per_atom": 1.1, "centre_eV": -6.73, "lower_mark_eV": -7.4, "upper_mark_eV": -2.5}, "Ga 4p": {"electrons_per_atom": 2.0, "centre_eV": -2.41, "lower_mark_eV": -4.1, "upper_mark_eV": -0.4}}, "states_at_the_fermi_level_per_eV_per_atom": 1.19, "mean_states_per_eV_per_atom_in_ranges_from_the_fermi_level": {"−1.5 to 0 eV": 0.76, "−0.3 to 0 eV": 1.21, "0 to 0.3 eV": 1.28, "0 to 1.5 eV": 3.41}, "shares_at_the_fermi_level_percent": {"Ce 4f": 56, "Ce 5d": 21, "Rh 4d": 11, "Ga 4p": 6, "Ga 4s": 1, "the rest": 6}, "states_at_the_fermi_level_per_eV_per_atom_of_its_element": {"Ce 5d": 0.61, "Ce 4f": 1.67, "Rh 4d": 0.32, "Ga 4s": 0.033, "Ga 4p": 0.38}}, "structure": {"cell": {"a": 10.109, "b": 5.401, "c": 7.979, "beta": 106.43}, "sites": [["Ce", "8f", 0.1464, 0.1639, 0.1467], ["Rh", "8f", 0.1309, 0.3627, 0.5149], ["Ga", "4e", 0, 0.6487, 0.25]], "relaxed_in": "r²SCAN", "starting_structure": "a calculated one from the Open Quantum Materials Database"}, "ground_state": {"method": "r²SCAN", "program": "our DFT code", "energy_above_hull_meV_per_atom": 23, "magnetic_order": "ferromagnetic", "kind_of_order_is_decided_in_this_method": false}, "notes_on_the_results": {"notes": ["Within 1.5 eV of the Fermi level the density of states, per eV and atom and averaged over about 0.1 eV, is highest (5.76) at +1.35 eV. Within 1.5 eV of the Fermi level it is lowest (0.49) at −1.05 eV.", "The remaining notes are on the crystal's structure and ground state.", "The magnetic order is undecided, since the lowest states are too close to rank with confidence."]}, "run_times": {"this_property": ["Our DFT code, r²SCAN single point with density of states (10 atoms, 320 k-points, 1,764-point k-mesh for the density of states, spin-polarised): 4.0 min on 16 vCPUs (AMD EPYC)."]}}